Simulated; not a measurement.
{"formula": "Be2C", "space_group": "Fm-3m", "property": "relaxed structure and ground state", "method": {"name": "BEEF-vdW", "program": "VASP 6.6.1", "in_general": "The crystal is relaxed with density functional theory in VASP, a plane-wave PAW code, using BEEF-vdW, a nonlocal van der Waals functional that was trained on molecules, solids and surfaces, with spin. DFT starts from a learned potential's guess (PET-MAD or PET-OMat) where that lies near the starting structure, and from the starting structure too where the guess goes far. A few collinear magnetic orders are tried wherever a moment survives, and the relaxation keeps the starting symmetry unless such an order lowers it. All this is at 0 K, for perfectly ordered crystals, without zero-point energy, spin–orbit coupling or a Hubbard U. VASP gives the energies, forces and stresses, and our own optimiser moves the atoms and the cell, with the stress corrected for the finite cutoff."}, "structure": {"cell": {"a": 4.328}, "sites": [["Be", "8c", 0.25, 0.25, 0.25], ["C", "4a", 0, 0, 0]], "relaxed_in": "BEEF-vdW", "starting_structure": "a measured one from the Crystallography Open Database", "before_relaxation": {"space_group": "Fm-3m", "cell": {"a": 4.33}, "sites": [["Be", "8c", 0.25, 0.25, 0.25], ["C", "4a", 0, 0, 0]]}}, "values": {"volume_Å3_per_atom": 6.76, "density_g_per_cm3": 2.46, "formation_energy_eV_per_atom": -0.212, "band_gap_eV": 1.28, "least_direct_gap_eV": 4.24, "magnetic_order": "none"}, "measured": ["Measured at an unlisted temperature: a = 4.330 Å (Wyckoff, Crystal Structures, volume 1, 1963; COD 9009053). The relaxed volume is 0.1% smaller."], "notes_on_the_results": {"notes": ["Relaxed Be₂C: space group Fm-3m, 3 atoms in the primitive cell, 6.76 Å³ per atom, 2.46 g/cm³", "Neighbours: Be has 4 C at 1.87 Å [BeC₄ tetrahedron]. C has 8 Be at 1.87 Å [CBe₈ cube]. The shortest Be–Be distance is 2.16 Å.", "Formation energy: −0.212 eV per atom, from hcp Be (space group P6_3/mmc) and graphite (space group P6_3/mmc).", "Magnetism: no moments survive from a start with parallel spins.", "Band gap (BEEF-vdW): 1.28 eV, indirect, from Γ to X. The least direct gap is 4.24 eV, at Γ."]}, "run_times": {"this_calculation": ["VASP, BEEF-vdW single point, 2 runs (3 atoms): 8 s (6×6×6 k-mesh, spin-polarised, light settings) and 13 s (10×10×10 k-mesh) on 16 vCPUs.", "The learned potential PET-OMat, finite-difference Hessian to precondition DFT's relaxation (3 atoms): 12 s on 4 vCPUs (AMD EPYC).", "VASP, BEEF-vdW relaxation (3 atoms, 6×6×6 k-mesh, 3 steps): 16 s on 16 vCPUs (Intel Xeon).", "VASP, BEEF-vdW single point with band energies (3 atoms, 432 k-points, bands at 142 k-points): 27 s on 16 vCPUs (AMD EPYC).", "Together these used 18 vCPU-minutes."]}}